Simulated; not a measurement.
{"formula": "Gd3CoAlS7", "space_group": "P6_3", "property": "a calculation that gave no result", "of": {"calculation": "an absorption spectrum", "settings": {"gap": "HSE06", "wavelength": 589, "thickness": 500}}, "method": {"name": "an absorption spectrum, for the crystal as relaxed in r²SCAN", "program": "dft"}, "notes": ["The remaining notes are on the crystal's structure and ground state.", "r²SCAN can choose the wrong magnetic order, or give one to a crystal that really has none."], "caution": "The crystal's structure or ground state is in some doubt; see the notes after the results.", "structure": {"cell": {"a": 9.683, "c": 6.156}, "sites": [["Gd", "6c", 0.154, 0.377, 0], ["Co", "2a", 0, 0, 0.3243], ["Al", "2b", "1/3", "2/3", 0.4249], ["S", "2b", "1/3", "2/3", 0.7867], ["S", "6c", 0.0919, 0.5698, 0.2732], ["S", "6c", 0.0998, 0.2334, 0.5886]], "relaxed_in": "r²SCAN", "starting_structure": "a calculated one from the Open Quantum Materials Database"}, "ground_state": {"method": "r²SCAN", "program": "dft", "energy_above_hull_meV_per_atom": 21, "magnetic_order": "ferrimagnetic", "kind_of_order_is_decided_in_this_method": false}, "notes_on_the_results": {"notes": ["The electrons settled in another state when the spectrum was calculated.", "The remaining notes are on the crystal's structure and ground state.", "The magnetic order is undecided, since the lowest states are too close to rank with confidence.", "In its magnetic order, a distortion shifts atoms by up to 0.02 Å, which is averaged out in the structure that is given.", "Without a U, the gap in r²SCAN of a compound with moments on an open d shell can be several times too narrow."]}, "run_times": {"this_calculation": ["r²SCAN single point with independent-particle optics (24 atoms, 288 k-points, 1 k-point for the optics, 116 empty bands, spin-polarised): 14 min on 16 vCPUs (AMD EPYC)."]}}